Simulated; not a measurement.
{"formula": "ScMg3", "space_group": "Pm-3m", "property": "magnetic ground state among collinear orders", "method": {"name": "r²SCAN", "program": "dft", "known_error": "On metals with no moment on V to Ni or in an f shell in our tests, it told rightly whether a magnet has a net moment or is an antiferromagnet in 4 of 7, gave moments to 7 of 18 that have no magnetic order, and made weak magnets' moments several times too large. Its competing phases and elements may have used any of our builds. Put on one zero, their energies agreed within 0.13 meV per atom in nine of ten, but about one magnetic run in fifty ended in another state."}, "notes": ["The moments are spins alone, and a site's is that within a sphere whose radius is about 0.4 of its atom's shortest bond."], "caution": "Some of these results are doubtful; see the notes after them.", "structure": {"cell": {"a": 4.507}, "sites": [["Sc", "1a", 0, 0, 0], ["Mg", "3c", 0, 0.5, 0.5]], "relaxed_in": "r²SCAN", "starting_structure": "a calculated one from the Materials Project"}, "values": {"magnetic_order": "antiferromagnetic", "kind_of_order_is_decided_in_this_method": true, "net_moment_μB_per_formula_unit": 0.0, "site_moments_μB": {"Sc": [0.55, -0.55]}, "list_of_orders": [{"order": "the ground state's order (spins opposed in all of the Sc–Sc pairs at 4.51 Å)", "energy_meV_per_magnetic_atom": -10.1}, {"order": "no moments", "energy_meV_per_magnetic_atom": 0}]}, "ground_state": {"method": "r²SCAN", "program": "dft", "energy_above_hull_meV_per_atom": 0}, "notes_on_the_results": {"notes": ["By their coarse meshes of k-points, the list's energies can be several meV off.", "Spins are opposed in all of the Sc–Sc pairs at 4.51 Å and in none at 6.37 Å. The spins form alternating (111) layers, 2.6 Å apart. Only some starts reach its moments, and DFT often gives such a metal moments that the real one lacks, so this one's may not be real.", "This is the lowest state found from six collinear starts. The list's distances and energies, per Sc, are from rougher runs with fewer k-points, on the structure relaxed from parallel spins. With the full k-points, and relaxed only where that promised a gain, this state lies 14.1 meV per Sc below the state without moments. Relaxing this order promised next to no gain, so its structure is the one to which the parallel start relaxed."]}}